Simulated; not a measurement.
{"formula": "PtCrSbO6", "space_group": "P4_2nm", "property": "infrared spectrum", "method": {"name": "r²SCAN+U (U = 1 eV on Cr), from the harmonic vibrations at Γ and the Born charges, with those charges from Berry phases, and with the electronic permittivity in PBEsol+U (U = 2.8 eV on Cr)", "program": "dft", "known_error": "In our tests of r²SCAN on 200 measured infrared and Raman lines of 41 crystals, half of the frequencies were within 1.6% and nine in ten within 7%, soft ones worst, but no intensity was compared with a measurement; none of those tests was on a magnet."}, "notes": ["By symmetry, the optical modes are 3B1 + 9B2, seen in Raman spectra alone; 8A1 + 14E, seen in both Raman and infrared spectra; and 3A2, seen in neither.", "Only a few kinds of bond are examined in naming a mode's motion, so it may also stretch others.", "The lines are at their harmonic, transverse frequencies. Stability away from Γ wasn't calculated. Intensities are areas, averaged over directions and for a mole of the formula as it's written. A relative one has the largest as 100, and is null where symmetry forbids the line. Brackets give the direction of the field that is absorbed. Only the main shares of the kinetic energy are given.", "The values leave out spin–orbit coupling.", "The remaining notes are on the crystal's structure and ground state.", "In our tests on oxides, the gap in r²SCAN with a U missed measured ones by 0.5 eV on average, and was about as often too wide as too narrow.", "r²SCAN+U can choose the wrong magnetic order, or give one to a crystal that really has none."], "caution": "Some of these results are doubtful; see the notes after them.", "structure": {"cell": {"a": 4.579, "c": 9.303}, "sites": [["Pt", "2a", 0, 0, 0], ["Cr", "2a", 0, 0, 0.3335], ["Sb", "2a", 0, 0, 0.6657], ["O", "4c", 0.1924, 0.1924, 0.1694], ["O", "4c", 0.1917, 0.1917, 0.4995], ["O", "4c", 0.194, 0.194, 0.8314]], "relaxed_in": "r²SCAN+U (U = 1 eV on Cr)", "starting_structure": "a calculated one from the Alexandria database"}, "values": {"infrared_active_lines": 22, "strongest_line_cm-1": 578, "its_intensity_km_per_mol": 2090, "total_intensity_km_per_mol": 6579, "highest_polar_longitudinal_frequency_cm-1": 788, "lines": [{"frequency_cm-1": 91, "symmetry": "B1", "relative_intensity": null, "raman_active": true, "kinetic_energy": "O 100%"}, {"frequency_cm-1": 124, "symmetry": "E (⊥ c)", "relative_intensity": 0, "raman_active": true, "kinetic_energy": "Sb 45%, Pt 44%"}, {"frequency_cm-1": 162, "symmetry": "E (⊥ c)", "relative_intensity": 0, "raman_active": true, "kinetic_energy": "Pt 33%, Cr 29%, Sb 23%"}, {"frequency_cm-1": 182, "symmetry": "B2", "relative_intensity": null, "raman_active": true, "kinetic_energy": "Pt 70%, Sb 17%"}, {"frequency_cm-1": 205, "symmetry": "A2", "relative_intensity": null, "raman_active": false, "kinetic_energy": "O 100%"}, {"frequency_cm-1": 211, "symmetry": "E (⊥ c)", "relative_intensity": 6, "raman_active": true, "kinetic_energy": "O 52%, Sb 36%"}, {"frequency_cm-1": 240, "symmetry": "E (⊥ c)", "relative_intensity": 4, "raman_active": true, "kinetic_energy": "O 46%, Pt 26%, Sb 19%"}, {"frequency_cm-1": 244, "symmetry": "B2", "relative_intensity": null, "raman_active": true, "kinetic_energy": "Sb 63%, Pt 19%"}, {"frequency_cm-1": 254, "symmetry": "A2", "relative_intensity": null, "raman_active": false, "kinetic_energy": "O 100%"}, {"frequency_cm-1": 280, "symmetry": "E (⊥ c)", "relative_intensity": 0, "raman_active": true, "kinetic_energy": "O 78%"}, {"frequency_cm-1": 285, "symmetry": "A1 (∥ c)", "relative_intensity": 3, "raman_active": true, "kinetic_energy": "Sb 49%, Pt 45%"}, {"frequency_cm-1": 286, "symmetry": "E (⊥ c)", "relative_intensity": 10, "raman_active": true, "kinetic_energy": "O 72%"}, {"frequency_cm-1": 305, "symmetry": "B1", "relative_intensity": null, "raman_active": true, "kinetic_energy": "O 100%"}, {"frequency_cm-1": 306, "symmetry": "E (⊥ c)", "relative_intensity": 2, "raman_active": true, "kinetic_energy": "Cr 65%, O 21%"}, {"frequency_cm-1": 329, "symmetry": "E (⊥ c)", "relative_intensity": 24, "raman_active": true, "kinetic_energy": "Cr 51%, O 18%, Sb 18%"}, {"frequency_cm-1": 331, "symmetry": "B2", "relative_intensity": null, "raman_active": true, "kinetic_energy": "Cr 71%, O 21%"}, {"frequency_cm-1": 339, "symmetry": "B1", "relative_intensity": null, "raman_active": true, "kinetic_energy": "O 100%"}, {"frequency_cm-1": 344, "symmetry": "A2", "relative_intensity": null, "raman_active": false, "kinetic_energy": "O 100%"}, {"frequency_cm-1": 362, "symmetry": "A1 (∥ c)", "relative_intensity": 0, "raman_active": true, "kinetic_energy": "Cr 72%, Sb 17%"}, {"frequency_cm-1": 528, "symmetry": "E (⊥ c)", "relative_intensity": 3, "raman_active": true, "kinetic_energy": "O 94%", "motion": "stretches Cr–O"}, {"frequency_cm-1": 562, "symmetry": "E (⊥ c)", "relative_intensity": 1, "raman_active": true, "kinetic_energy": "O 96%", "motion": "stretches Cr–O"}, {"frequency_cm-1": 578, "symmetry": "A1 (∥ c)", "relative_intensity": 100, "raman_active": true, "kinetic_energy": "O 78%"}, {"frequency_cm-1": 583, "symmetry": "E (⊥ c)", "relative_intensity": 1, "raman_active": true, "kinetic_energy": "O 95%", "motion": "stretches Sb–O"}, {"frequency_cm-1": 584, "symmetry": "B2", "relative_intensity": null, "raman_active": true, "kinetic_energy": "O 94%"}, {"frequency_cm-1": 591, "symmetry": "A1 (∥ c)", "relative_intensity": 2, "raman_active": true, "kinetic_energy": "O 98%"}, {"frequency_cm-1": 613, "symmetry": "E (⊥ c)", "relative_intensity": 29, "raman_active": true, "kinetic_energy": "O 94%", "motion": "stretches Sb–O"}, {"frequency_cm-1": 622, "symmetry": "A1 (∥ c)", "relative_intensity": 0, "raman_active": true, "kinetic_energy": "O 98%"}, {"frequency_cm-1": 631, "symmetry": "E (⊥ c)", "relative_intensity": 60, "raman_active": true, "kinetic_energy": "O 93%", "motion": "stretches Cr–O"}, {"frequency_cm-1": 659, "symmetry": "B2", "relative_intensity": null, "raman_active": true, "kinetic_energy": "O 92%"}, {"frequency_cm-1": 666, "symmetry": "B2", "relative_intensity": null, "raman_active": true, "kinetic_energy": "O 82%", "motion": "stretches Cr–O"}, {"frequency_cm-1": 682, "symmetry": "E (⊥ c)", "relative_intensity": 67, "raman_active": true, "kinetic_energy": "O 94%", "motion": "stretches Sb–O"}, {"frequency_cm-1": 698, "symmetry": "A1 (∥ c)", "relative_intensity": 1, "raman_active": true, "kinetic_energy": "O 100%", "motion": "stretches Sb–O"}, {"frequency_cm-1": 712, "symmetry": "B2", "relative_intensity": null, "raman_active": true, "kinetic_energy": "O 95%", "motion": "stretches Sb–O and Cr–O"}, {"frequency_cm-1": 754, "symmetry": "A1 (∥ c)", "relative_intensity": 0, "raman_active": true, "kinetic_energy": "O 99%", "motion": "stretches Sb–O and Cr–O"}, {"frequency_cm-1": 761, "symmetry": "B2", "relative_intensity": null, "raman_active": true, "kinetic_energy": "O 97%", "motion": "stretches Sb–O and Cr–O"}, {"frequency_cm-1": 788, "symmetry": "A1 (∥ c)", "relative_intensity": 0, "raman_active": true, "kinetic_energy": "O 98%", "motion": "stretches Sb–O"}, {"frequency_cm-1": 790, "symmetry": "B2", "relative_intensity": null, "raman_active": true, "kinetic_energy": "O 99%", "motion": "stretches Sb–O"}]}, "ground_state": {"method": "r²SCAN+U", "program": "dft", "energy_above_hull_meV_per_atom": 0, "magnetic_order": "antiferromagnetic"}, "notes_on_the_results": {"notes": ["HSE06 gave no electronic permittivity. The response to a field didn't converge with the k-points of our usual mesh, and no finer one was run. So PBEsol stood in for HSE06, with a U of 2.8 eV on Cr. In our tests PBEsol+U's value was 8 to 34% above HSE06's in seven magnets, and 81% in one with a narrow gap, so it doesn't compare well with another crystal's in HSE06.", "The Born charges, as means over directions and each element's atoms, are 3.12 for Pt, 3.38 for Cr, 5.32 for Sb and −1.97 for O. A line's dipole needn't follow from the mean Born charges, since their principal values run from 2.03 to 3.79 for Pt, from 2.45 to 4.01 for Cr and from −3.28 to −0.94 for O."]}, "run_times": {"this_property": ["r²SCAN+U finite-difference Γ-point phonons with their ground state (36 atoms, 36 k-points, spin-polarised): 7.0 min on 16 vCPUs (AMD EPYC).", "r²SCAN+U single point with Berry-phase polarisation, 22 runs (36 atoms, 5×5×5 k-mesh, spin-polarised): 27 s to 2.4 min each on 16 vCPUs (AMD EPYC), summing to 32 min.", "HSE06 single point (36 atoms, 16 k-points, spin-polarised): 60 s on 16 vCPUs (AMD EPYC).", "HSE06 DFPT permittivity and Born charges with their ground state (36 atoms, 16 k-points, spin-polarised): 26 min on 32 vCPUs (AMD EPYC).", "PBEsol+U single point (36 atoms, 32 k-points, spin-polarised): 27 s on 4 vCPUs (AMD EPYC).", "PBEsol+U single point (36 atoms, 100 k-points, spin-polarised): 18 s on 16 vCPUs (AMD EPYC).", "PBEsol+U single point with band energies, 2 runs (36 atoms, 100 k-points, spin-polarised): 31 s (bands at 22 k-points) and 51 s (bands at 40 k-points) on 16 vCPUs (AMD EPYC).", "PBEsol+U DFPT permittivity and Born charges with their ground state (36 atoms, 75 k-points, further k-points of its own for the field's response, spin-polarised): 2.2 min on 16 vCPUs (AMD EPYC).", "Together these used 26 vCPU-hours."]}}